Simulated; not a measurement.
{"formula": "Rb2Hg2PdI4", "space_group": "I4/mmm", "property": "relaxed structure and formation energy", "method": {"name": "r²SCAN+rVV10", "program": "our DFT code"}, "notes": ["DFT took every step of the relaxation. No distortion of lower symmetry was looked for, except any that an order of spins or orbitals brings, so the crystal may be unstable against one.", "The values with spin–orbit coupling rest on a further run, with no atom moved. All the others leave it out. In our tests on six compounds, our DFT code and VASP differed by 0.01 eV per atom on average in the coupling's effect on the formation energy.", "The hull is built from a list of measured and predicted phases of these elements, in the same method. Most of those were relaxed by a learned potential and then loosely by DFT, which in a few left the potential's cell as it was.", "In our tests the cohesive energies of 22 transition metals missed by 0.4 eV per atom on average, and a compound carries its elements' errors in proportion.", "Our list of phases has no other structure of this formula, so none was compared."], "caution": "Some of these results are doubtful; see the notes after them.", "values": {"formation_energy_eV_per_atom": -0.843, "energy_above_hull_meV_per_atom": 102, "cohesive_energy_eV_per_atom": 2.33, "band_gap_eV": 0.0, "states_at_fermi_level_per_eV_per_atom": 0.15, "unenhanced_sommerfeld_coefficient_mJ_per_K2_per_mol_of_atoms": 0.35, "density_g_per_cm3": 6.22, "volume_Å3_per_atom": 35.18, "magnetic_order": "none", "formation_energy_with_spin_orbit_eV_per_atom": -0.82, "band_gap_with_spin_orbit_eV": 0.0, "states_at_fermi_level_with_spin_orbit_per_eV_per_atom": 0.14, "dimensions_of_bonding": 3, "is_polar": false, "nearest_neighbours_Å": {"Pd–I": 2.69, "Hg–Pd": 2.92, "Rb–I": 3.74}, "neighbours": {"Rb": "8 I at 3.74 Å [RbI₈ cube]", "Hg": "1 Pd at 2.92 Å, 1 Hg at 3.45 Å and 4 I at 3.59 Å [HgI₄, all to one side, with angles of 77 and 123°; 4 more I at 3.97 Å]", "Pd": "4 I at 2.69 Å and 2 Hg at 2.92 Å", "I": "1 Pd at 2.69 Å, 2 Hg at 3.59 Å and 4 Rb at 3.74 Å"}, "lowest_mixture_of_other_formulas": [{"formula": "Rb4HgI6", "space_group": "P4/mnc", "share_of_atoms": 0.407, "formation_energy_eV_per_atom": -1.357, "structure_is_by_analogy": true}, {"formula": "RbHgI3", "space_group": "P2_1/c", "share_of_atoms": 0.37, "formation_energy_eV_per_atom": -0.901, "structure_is_from": "Alexandria"}, {"formula": "PdHg", "space_group": "P4/mmm", "share_of_atoms": 0.222, "formation_energy_eV_per_atom": -0.261, "structure_is_from": "the Materials Project"}], "energy_above_that_mixture_meV_per_atom": 102, "lower_form_from_a_second_start": {"space_group": "I4/mmm", "cell": {"a": 8.468, "c": 8.536}, "sites": [["Rb", "4d", 0, 0.5, 0.25], ["Hg", "4e", 0, 0, 0.3247], ["Pd", "2a", 0, 0, 0], ["I", "8h", 0.2312, 0.2312, 0]]}}, "structure": {"cell": {"a": 8.255, "c": 9.294}, "sites": [["Rb", "4d", 0, 0.5, 0.25], ["Hg", "4e", 0, 0, 0.3143], ["Pd", "2a", 0, 0, 0], ["I", "8h", 0.2302, 0.2302, 0]], "relaxed_in": "r²SCAN+rVV10", "before_relaxation": {"source": "a calculated one from the Alexandria database", "space_group": "I4/mmm", "cell": {"a": 8.449, "c": 9.813}, "sites": [["Rb", "4d", 0, 0.5, 0.25], ["Hg", "4e", 0, 0, 0.3146], ["Pd", "2a", 0, 0, 0], ["I", "8h", 0.2252, 0.2252, 0]]}}, "notes_on_the_results": {"notes": ["The states at the Fermi level are averaged over about 0.1 eV. Its bands overlap so little that this average may be what gives it most of them, so they and the Sommerfeld coefficient are only rough.", "Through its 4 I, Hg shares a face with 1 Hg, and corners with 4 Pd. Through its 4 I, Pd shares corners with 8 Hg. That count leaves out Rb.", "Started from a learned potential's guess instead, DFT relaxes the crystal into another form, with space group I4/mmm and 34.01 Å³ per atom, which is 4 meV per atom lower. That form is ferromagnetic, with moments of up to 0.36 μB within atomic spheres.", "Neighbours in that form: Rb has 8 I at 3.68 Å [RbI₈ cube]. Hg has 1 Pd at 2.77 Å, 1 Hg at 2.99 Å (Pd–Hg–Hg 180°) and 4 I at 3.55 Å [HgI₄, all to one side, with angles of 80 and 130°; 4 more I at 3.92 Å]. Pd has 4 I at 2.77 Å and 2 Hg at 2.77 Å. I has 1 Pd at 2.77 Å, 2 Hg at 3.55 Å and 4 Rb at 3.68 Å.", "The other values and the later notes are of the crystal, and not of that form.", "The formation energy is relative to bcc Rb, solid Hg, fcc Pd (ferromagnetic in r²SCAN+rVV10, unlike the real metal; the moments lower that metal by about 10 meV per Pd atom) and solid I₂.", "No lower state came from starting with parallel or opposed spins.", "Any gap is under 0.05 eV, as the valence and conduction bands touch or nearly do. They are at most 0.01 eV apart.", "With spin–orbit coupling it has no gap, as the valence and conduction bands touch. Without it there is none, as they touch.", "Its bands, in r²SCAN+rVV10, touch or overlap only slightly, and that functional can close a real gap."], "on_the_method": {"known_error": "On compounds with a large volume per atom in our tests, it missed measured formation enthalpies by 0.06 eV per atom and volumes by 1.7% on average. Its competing phases and elements may have used any of our builds. Put on one zero, their energies agreed within 0.13 meV per atom in nine of ten, but about one magnetic run in fifty ended in another state."}}, "run_times": {"relaxation_and_ground_state": ["The learned potential PET-MAD, first guess at the structure, which DFT may not use (9 atoms): 10 s on 4 vCPUs (AMD EPYC).", "Our DFT code, r²SCAN+rVV10 single point, 17 runs: from 6 s (9 atoms, 45 k-points, light settings) to 18 s (9 atoms, 128 k-points, spin-polarised, light settings) on 4 vCPUs (Intel Xeon), summing to 3.3 min.", "Our DFT code, r²SCAN+rVV10 single point, 6 runs (spin-polarised): from 10 s (9 atoms, 288 k-points) to 35 s (18 atoms, 144 k-points) on 16 vCPUs (Intel Xeon), summing to 1.9 min.", "Our DFT code, r²SCAN+rVV10 relaxation, 2 runs (9 atoms, 5×5×5 k-mesh): 9 s (5 steps) and 17 s (spin-polarised, 8 steps) on 16 vCPUs.", "Our DFT code, r²SCAN+rVV10 relaxation, 2 runs (9 atoms): 9 s (3×3×3 k-mesh, 5 steps) and 21 s (4×4×4 k-mesh, 7 steps) on 4 vCPUs (Intel Xeon).", "Our DFT code, r²SCAN+rVV10 single point with band energies, 2 runs (9 atoms, 72 k-points): 9 s (bands at 61 k-points) and 25 s (bands at 252 k-points) on 16 vCPUs (Intel Xeon).", "Our DFT code, r²SCAN+rVV10 single point with band energies (9 atoms, 72 k-points, bands at 17 k-points): 6 s on 4 vCPUs (AMD EPYC).", "Our DFT code, r²SCAN+rVV10 single point with density of states (9 atoms, 4×4×4 k-mesh, 8×8×8 k-mesh for the density of states): 5 s on 16 vCPUs (AMD EPYC).", "Our DFT code, r²SCAN+rVV10+SOC single point with density of states (9 atoms, 4×4×4 k-mesh, 8×8×8 k-mesh for the density of states): 51 s on 16 vCPUs (AMD EPYC).", "Our DFT code, r²SCAN+rVV10+SOC single point with band energies (9 atoms, 4×4×4 k-mesh, bands at 12 k-points): 15 s on 16 vCPUs (Intel Xeon).", "Together these used 81 vCPU-minutes."]}}